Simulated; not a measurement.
{"formula": "EuRhSi3", "space_group": "I4mm", "property": "relaxed structure and formation energy", "method": {"name": "r²SCAN", "program": "dft", "known_error": "On alloys and other crystals with few anions or none in our tests, it missed measured formation enthalpies by 0.05 eV per atom and volumes by 1.5% on average. Its competing phases and elements may have used one too. Put on one zero, their energies agreed within 0.13 meV per atom in nine of ten, but about one magnetic run in fifty ended in another state."}, "notes": ["A learned potential took the relaxation's first steps, and DFT finished it. No distortion of lower symmetry was looked for, except any that an order of spins or orbitals brings, so the crystal may be unstable against one.", "The hull is built from a list of measured and predicted phases of these elements, in the same method. Most of those were relaxed by a learned potential and then loosely by DFT, which in a few left the potential's cell as it was.", "In our tests the cohesive energies of 22 transition metals missed by 0.4 eV per atom on average, and a compound carries its elements' errors in proportion.", "The states at the Fermi level are averaged over about 0.1 eV.", "A label such as Si1 counts that element's sites, in the structure's order.", "The formation energy is relative to distorted bcc Eu (antiferromagnetic in r²SCAN), fcc Rh and diamond Si.", "Our list of phases has no other structure of this formula, so none was compared.", "r²SCAN puts Eu's filled 4f levels too high, which narrows the gap of a compound of divalent Eu or closes it, and its volume can be 5% too small. It also binds trivalent Eu too weakly, by about 0.6 eV for each Eu atom beyond its usual error, in our test against measurement.", "r²SCAN can choose the wrong magnetic order in a metal."], "structure": {"cell": {"a": 4.2, "c": 9.883}, "sites": [["Eu", "2a", 0, 0, 0], ["Rh", "2a", 0, 0, 0.347], ["Si", "2a", 0, 0, 0.5869], ["Si", "4b", 0, 0.5, 0.2382]], "relaxed_in": "r²SCAN", "before_relaxation": {"source": "a calculated one from the Materials Project", "space_group": "I4mm", "cell": {"a": 4.211, "c": 9.885}, "sites": [["Eu", "2a", 0, 0, 0], ["Rh", "2a", 0, 0, 0.348], ["Si", "2a", 0, 0, 0.5885], ["Si", "4b", 0, 0.5, 0.2392]]}}, "values": {"formation_energy_eV_per_atom": -0.742, "energy_above_hull_meV_per_atom": 0, "cohesive_energy_eV_per_atom": 5.07, "band_gap_eV": 0.0, "states_at_fermi_level_per_eV_per_atom": 0.44, "unenhanced_sommerfeld_coefficient_mJ_per_K2_per_mol_of_atoms": 1.03, "density_g_per_cm3": 6.46, "volume_Å3_per_atom": 17.43, "magnetic_order": "antiferromagnetic", "kind_of_order_is_decided_in_this_method": true, "net_moment_μB_per_formula_unit": 0.0, "dimensions_of_bonding": 3, "is_polar": true, "nearest_neighbours_Å": {"Rh–Si": 2.36, "Eu–Si": 3.09}, "neighbours": {"Eu": "12 Si (4 at 3.09, 4 at 3.15 and 4 at 3.33 Å) and 5 Rh (4 at 3.33 and 1 at 3.43 Å)", "Rh": "5 Si (4 at 2.36 and 1 at 2.37 Å) and 5 Eu (4 at 3.33 and 1 at 3.43 Å)", "Si1": "1 Rh at 2.37 Å, 4 Si at 2.58 Å and 4 Eu at 3.09 Å", "Si2": "2 Rh at 2.36 Å, 2 Si at 2.58 Å and 4 Eu (2 at 3.15 and 2 at 3.33 Å) [4 more Si at 2.97 Å]"}, "lowest_mixture_of_other_formulas": [{"formula": "Eu2Rh3Si5", "space_group": "C2/c", "share_of_atoms": 0.667, "formation_energy_eV_per_atom": -0.896, "structure_is_by_analogy": true}, {"formula": "EuSi2", "space_group": "I4_1/amd", "share_of_atoms": 0.2, "formation_energy_eV_per_atom": -0.571, "structure_is_from": "the Materials Project"}, {"formula": "Si", "share_of_atoms": 0.133}], "energy_above_that_mixture_meV_per_atom": -31}, "measured": ["The measured magnetic order of its Eu atoms is antiferromagnetic, at 2 K, from the magnetisation, on a single crystal (Maurya et al., arXiv:1502.00285, 2015).", "The measured Néel temperature of its Eu atoms is about 48 K, the upper of two close magnetic transitions, from the magnetic susceptibility, on a single crystal (Maurya et al., arXiv:1502.00285, 2015).", "The measured direction of the moments of its Eu atoms is along c, at 2 K, from the magnetisation, on a single crystal (Maurya et al., arXiv:1502.00285, 2015).", "A real order can be non-collinear, or repeat over a longer distance than any of the few arrangements that are calculated."], "notes_on_the_results": {"notes": ["The relaxed crystal is itself among the listed phases, one from the Materials Project, and the Materials Project or the COD lists a sample in its space group."]}, "run_times": {"relaxation_and_ground_state": ["r²SCAN single point, 6 runs (spin-polarised): from 9 s (5 atoms, 128 k-points) to 33 s (10 atoms, 256 k-points, light settings) on 4 vCPUs (AMD EPYC), summing to 2.0 min.", "r²SCAN single point (10 atoms, 256 k-points, spin-polarised, light settings): 13 s on 16 vCPUs (AMD EPYC).", "r²SCAN relaxation (5 atoms, 512 k-points, spin-polarised, 5 steps): 10 s on 16 vCPUs (AMD EPYC).", "r²SCAN single point with band energies (10 atoms, 486 k-points, bands at 126 k-points, spin-polarised): 21 s on 16 vCPUs (AMD EPYC).", "Together these used 20 vCPU-minutes."]}}